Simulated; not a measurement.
{"formula": "CsBiMgI6", "space_group": "P312", "property": "refractive index and optical absorption", "method": {"name": "r²SCAN with spin–orbit coupling, by independent particles, with the shift that would give HSE06's gap without the coupling, and without excitons, local fields or phonons", "program": "dft", "known_error": "In our tests it missed 15 measured gaps of compounds of Tl, Pb or Bi by 0.4 eV on average, mostly too low, and eight refractive indices were 4% too high."}, "notes": ["Each transition is smeared by 0.1 eV, which limits how well an onset is placed.", "The remaining notes are on the crystal's structure and ground state.", "Without spin–orbit coupling, the gap in r²SCAN+rVV10 of a compound of Pb, Bi or Po can be far wider than the real one, as it is in PbTe and Bi₂Te₃.", "With spin–orbit coupling a gap in r²SCAN+rVV10 is usually too narrow, so it needn't be nearer the real one than the gap without."], "values": {"refractive_index_at_long_wavelengths": 2.14, "electronic_permittivity": 4.6, "refractive_index_at_589_nm": 2.42, "refractive_index_at_589_nm_by_polarisation": {"across c": 2.48, "along c": 2.3}, "birefringence_at_long_wavelengths": 0.085, "birefringence_at_589_nm": 0.176, "abbe_number": null, "onset_of_direct_absorption_at_1_per_μm_eV": 2.52, "onset_above_band_gap_eV": 0.01, "onset_of_direct_absorption_at_10_per_μm_eV": 2.61, "direct_absorption_at_589_nm_per_μm": 0, "efficiency_of_an_ideal_solar_cell_0.5_μm_thick_by_direct_absorption_percent": 12.2}, "structure": {"cell": {"a": 7.677, "c": 8.537}, "sites": [["Cs", "1a", 0, 0, 0], ["Bi", "1d", "1/3", "2/3", 0.5], ["Mg", "1f", "2/3", "1/3", 0.5], ["I", "6l", 0.3716, 0.0158, 0.2968]], "relaxed_in": "r²SCAN+rVV10", "starting_structure": "a calculated one from the Alexandria database"}, "ground_state": {"method": "r²SCAN+rVV10", "program": "dft", "energy_above_hull_meV_per_atom": 57, "magnetic_order": "none"}, "notes_on_the_results": {"notes": ["Every transition is moved up by 0.40 eV, which without the coupling would make the least direct gap 3.68 eV, as in HSE06. The coupling narrows r²SCAN's least direct gap by 1.17 eV, to 2.11 eV, which the shift makes 2.52 eV. It narrows r²SCAN's band gap by 1.14 eV, and the same change turns the 3.65 eV in HSE06 into 2.50 eV.", "The polarisations' onsets lie close together: their spread, from where one reaches 1 per μm to where all do, is 0.07 eV.", "Up to 10 eV, the mean ε₂, smoothed by 0.1 eV, has peaks of 5.3 at 2.9 eV, 4.8 at 4.4 eV, 3.9 at 5.2 eV and 4.7 at 8.3 eV.", "The mean index rises by 0.6387 from 656 to 486 nm, for an Abbe number of 2.2, which doesn't count, since the crystal absorbs at or near those wavelengths.", "Sunlight (AM1.5G) offers 6.2 mA/cm² above the band gap of 2.50 eV, of which a film 500 nm thick on a mirror, with no reflection at its front, absorbs 6.0. With only the radiative loss of a perfect absorber with that gap, a film's efficiency would be 12.2%.", "Without the coupling, by the same functional and shift, absorption would reach 1 per μm at 3.68 eV, which is 0.03 eV above its band gap of 3.65 eV; the index at 589 nm would be 2.22; the Abbe number would be 10.0; a film's efficiency would be 0.6%."]}, "run_times": {"this_property": ["r²SCAN single point, 2 runs (9 atoms): 11 s (3×3×3 k-mesh) and 23 s (5×5×5 k-mesh) on 4 vCPUs (Intel Xeon).", "r²SCAN single point with band energies, 3 runs (9 atoms, 3×3×3 k-mesh): from 52 s (bands at 29 k-points) to 60 s (bands at 31 k-points) on 4 vCPUs (Intel Xeon), summing to 2.8 min.", "HSE06 single point with band energies (9 atoms, 3×3×3 k-mesh, bands at 6 k-points): 2.8 min on 16 vCPUs (Intel Xeon).", "r²SCAN+SOC single point with band energies (9 atoms, 3×3×3 k-mesh, with a search for the band edges over many further k-points): 24 s on 16 vCPUs (Intel Xeon).", "r²SCAN+SOC single point with independent-particle optics (9 atoms, 81 k-points, 2,187-point k-mesh for the optics, 278 bands): 34 min on 16 vCPUs (Intel Xeon).", "r²SCAN single point with independent-particle optics (9 atoms, 81 k-points, 2,187-point k-mesh for the optics, 139 bands): 2.0 min on 16 vCPUs (Intel Xeon).", "r²SCAN single point with independent-particle optics (9 atoms, 4×4×4 k-mesh, 139 bands, k·p interpolation between the k-points): 1.7 min on 4 vCPUs (Intel Xeon).", "Together these used 11 vCPU-hours."]}}